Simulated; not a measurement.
{"formula": "La5Pb3C", "space_group": "P6_3/mcm", "property": "orbital make-up of the electronic states", "method": {"name": "r²SCAN, with Löwdin's projections of the states", "program": "our DFT code", "known_error": "In our tests on 61 crystals, our DFT code and VASP agreed within 0.05 eV on a centre and 1 point on a share nine times in ten, but another choice of orbitals often changes a share by 10 to 60% of itself, and typically moves a centre by 0.1 eV, or by 0.3 for an early metal's d and 0.7 for a metal's p."}, "notes": ["Our DFT code projects the states on free atoms' orbitals, made orthogonal by Löwdin's method, and our own script averages over energy, so counts and shares are approximate.", "A shell's centre is the mean energy of the middle 80% of its filled states, over all its element's atoms, and its marks are the means around their 10% and 90% points. Its count includes its share of the bonds, so a formally empty shell has one too.", "Energies are from the Fermi level, and states are counted down to −12 eV, or −17 for La 5d, Pb 6s, Pb 6p and C 2p. A shell may have gaps between its marks, so its centre is a mean and needn't be a level. Weight in a distant band can pull a mark far out, and the centre too.", "Densities of states are of both spins, and are converged to about 5%, except beside narrow peaks and in dips. Those at the Fermi level are averaged over about 0.1 eV, so beside a steep edge they take in its tail.", "The rest of the states lies in shells that aren't named, such as most elements' outer s, or in no orbital, as between the atoms. Most metals' empty p shells aren't projected on, so their neighbours' counts and shares take in part of that weight.", "The d shell of La is wide enough to take in part of the neighbours' states, so its weight in the filled states and at the Fermi level can be too high.", "The f shell of La is empty in the free atom, so its count is mixed in from other states, and its weight in the filled states and at the Fermi level depends much on the projection.", "These states are calculated without spin–orbit coupling, which would split Pb 6p."], "caution": "The crystal's structure or ground state is in some doubt; see the notes after the results.", "structure": {"cell": {"a": 9.601, "c": 7.026}, "sites": [["La", "4d", "1/3", "2/3", 0], ["La", "6g", 0.2109, 0, 0.25], ["Pb", "6g", 0.5869, 0, 0.25], ["C", "2b", 0, 0, 0]], "relaxed_in": "r²SCAN", "starting_structure": "a calculated one from the Materials Project"}, "values": {"filled_shells": {"La 5d": {"electrons_per_atom": 1.9, "centre_eV": null, "lower_mark_eV": null, "upper_mark_eV": -0.3}, "La 4f": {"electrons_per_atom": 0.2, "centre_eV": -1.06, "lower_mark_eV": -3.8, "upper_mark_eV": -0.2}, "Pb 6s": {"electrons_per_atom": 1.5, "centre_eV": -8.18, "lower_mark_eV": -8.6, "upper_mark_eV": -7.3}, "Pb 6p": {"electrons_per_atom": 2.9, "centre_eV": -1.36, "lower_mark_eV": -2.5, "upper_mark_eV": -0.4}, "C 2p": {"electrons_per_atom": 3.1, "centre_eV": -1.53, "lower_mark_eV": -2.4, "upper_mark_eV": -0.7}}, "states_at_the_fermi_level_per_eV_per_atom": 0.74, "mean_states_per_eV_per_atom_in_ranges_from_the_fermi_level": {"−1.5 to 0 eV": 0.95, "−0.3 to 0 eV": 0.76, "0 to 0.3 eV": 0.61, "0 to 1.5 eV": 0.74}, "shares_at_the_fermi_level_percent": {"La 5d": 55, "Pb 6p": 31, "La 4f": 6, "C 2p": 4, "the rest": 4}, "states_at_the_fermi_level_per_eV_per_atom_of_its_element": {"La 5d": 0.73, "La 4f": 0.08, "Pb 6s": 0.008, "Pb 6p": 0.68, "C 2p": 0.27}}, "ground_state": {"method": "r²SCAN", "program": "our DFT code", "energy_above_hull_meV_per_atom": 37, "magnetic_order": "ferromagnetic", "kind_of_order_is_decided_in_this_method": false}, "notes_on_the_results": {"notes": ["Part of La 5d lies far down, among the s bands, which pull its lower mark down to −6.9 eV, and can pull its centre too, which comes out at −1.79 eV, so neither is given as a value.", "Within 1.5 eV of the Fermi level the density of states, per eV and atom and averaged over about 0.1 eV, is highest (1.96) at the lower end of that range. Within 1.5 eV of the Fermi level it is lowest (0.38) at +0.35 eV.", "The remaining notes are on the crystal's structure and ground state.", "The magnetic order is undecided, since a rougher run with opposed spins, which are slight within the atomic spheres, ended near or below parallel spins and wasn't followed up. DFT often gives a metal weak moments that the real one lacks, so this one's may not be real.", "Spin–orbit coupling takes the ground state's density of states at the Fermi level from 0.74 to 0.90 per eV per atom. So large a change may come from a sharp peak, and is then unreliable."]}, "run_times": {"this_property": ["Our DFT code, r²SCAN single point with density of states (18 atoms, 5×5×5 k-mesh, 640-point k-mesh for the density of states, spin-polarised): 2.6 min on 16 vCPUs (AMD EPYC)."]}}